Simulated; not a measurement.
{"formula": "Ag2AlBS4", "space_group": "I-4", "property": "Seebeck coefficient against doping and temperature", "of": {"carriers": "electrons"}, "method": {"name": "Boltzmann equation at a constant relaxation time, on HSE06's bands with spin–orbit coupling, as our own script fitted them to its levels and r²SCAN's", "program": "The DFT code and BoltzTraP2 26.3.1"}, "notes": ["BoltzTraP2 interpolated the bands from 238 k-points that symmetry leaves distinct, and misses further points near the edges by about 2 meV.", "Each mass is that of one parabolic band with as many electrons and the same conductivity or Seebeck coefficient.", "The values without an axis are for grains of all orientations side by side.", "While one sign of carrier conducts, the coefficient depends on how the relaxation time changes with energy, and not on its length. The second set of values has scattering in proportion to the density of states, which in doped crystals missed measurements by more, nearly always falling short, and sometimes had the wrong sign.", "Doping only moves the Fermi level in the static crystal's bands, which is crude at 10²¹ per cm³. Phonon drag and polarons are left out, and whether the crystal can be so doped or so heated isn't calculated.", "The remaining notes are on the crystal's structure and ground state.", "r²SCAN puts Cu's and Ag's filled d levels too high, so such a compound's gap is typically 0.6 to 1.1 eV too narrow, and can close."], "caution": "Some of these results are doubtful; see the notes after them.", "values": {"net_doping_per_cm3": [1e+18, 1e+19, 1e+20, 1e+21], "seebeck_coefficient_microvolt_per_K": {"300 K": [-323, -148, -65, null], "600 K": [-443, -256, -121, null], "900 K": [-526, -333, -172, null]}, "seebeck_coefficient_with_scattering_by_density_of_states_microvolt_per_K": {"300 K": [-265, -91, -24, null], "600 K": [-354, -166, -49, null], "900 K": [-420, -228, -80, null]}, "seebeck_coefficient_by_axis_microvolt_per_K": {"a": {"300 K": [-324, -148, -64, null], "600 K": [-442, -255, -120, null], "900 K": [-524, -332, -172, null]}, "c": {"300 K": [-323, -148, -68, null], "600 K": [-445, -258, -124, null], "900 K": [-528, -336, -174, null]}}, "conductivity_over_relaxation_time_1e18_per_ohm_m_s": {"300 K": [0.1, 0.99, 7.8, null], "600 K": [0.091, 0.89, 7.6, null], "900 K": [0.081, 0.8, 7.1, null]}, "conductivity_over_relaxation_time_by_axis_1e18_per_ohm_m_s": {"a": {"300 K": [0.11, 1.0, 7.9, null], "600 K": [0.094, 0.91, 7.7, null], "900 K": [0.082, 0.81, 7.2, null]}, "c": {"300 K": [0.098, 0.94, 7.5, null], "600 K": [0.087, 0.84, 7.4, null], "900 K": [0.078, 0.77, 7.0, null]}}, "fermi_level_above_the_conduction_band_bottom_eV": {"300 K": [-0.03, 0.05, 0.21, null], "600 K": [-0.12, 0.0, 0.19, null], "900 K": [-0.25, -0.07, 0.16, null]}, "conductivity_mass_in_electron_masses": {"300 K": [0.27, 0.28, 0.36, null], "600 K": [0.31, 0.32, 0.37, null], "900 K": [0.35, 0.35, 0.39, null]}, "seebeck_mass_in_electron_masses": {"300 K": [0.26, 0.28, 0.48, null], "600 K": [0.34, 0.36, 0.49, null], "900 K": [0.43, 0.44, 0.54, null]}, "highest_power_factor_over_relaxation_time_1e10_W_per_m_K2_s": {"300 K": 3.4, "600 K": 16, "900 K": 40}, "doping_at_that_power_factor_per_cm3": {"300 K": 1e+20, "600 K": 7e+20, "900 K": 9e+20}, "seebeck_coefficient_at_that_power_factor_microvolt_per_K": {"300 K": -62, "600 K": -65, "900 K": -96}, "with_a_coefficient_of_at_least_100_microvolt_per_K": {"highest_power_factor_over_relaxation_time_1e10_W_per_m_K2_s": {"300 K": 2.5, "600 K": 12, "900 K": 35}, "doping_at_that_power_factor_per_cm3": {"300 K": 3e+19, "600 K": 2e+20, "900 K": 6e+20}, "seebeck_coefficient_at_that_power_factor_microvolt_per_K": {"300 K": -100, "600 K": -101, "900 K": -100}}, "gap_of_these_bands_eV": 3.21}, "structure": {"cell": {"a": 5.59, "c": 9.546}, "sites": [["Ag", "2a", 0, 0, 0], ["Ag", "2c", 0, 0.5, 0.25], ["Al", "2b", 0, 0, 0.5], ["B", "2d", 0, 0.5, 0.75], ["S", "8g", 0.1821, 0.2784, 0.6353]], "relaxed_in": "r²SCAN", "starting_structure": "a calculated one from the Alexandria database"}, "ground_state": {"method": "r²SCAN", "program": "dft", "energy_above_hull_meV_per_atom": 28, "magnetic_order": "none"}, "notes_on_the_results": {"notes": ["The bands are r²SCAN's, corrected by a fit to HSE06's own levels at 56 k-points. Near the edges the fit misses a point that is left out of it by about 2 meV, on average.", "The bands have a gap of 3.21 eV, against a gap of 2.54 eV in r²SCAN with spin–orbit coupling.", "Within 0.3 eV of their bottom, the conduction bands have minima at Γ (one valley) and at Γ (one valley, 0.13 eV higher).", "A null Seebeck coefficient at one doping is where the Fermi level would lie over 0.5 eV beyond the gap, which wasn't calculated.", "The highest power factor is sought among the dopings of 10¹⁷ to 10²¹ per cm³ that give the coefficient the carriers' own sign, and leave the Fermi level within 0.5 eV of the gap. At 600 and 900 K it is still rising at one of those limits. At 300, 600 and 900 K its coefficient is under 100 μV/K in size, so the carriers' own conduction of heat would leave a poor thermoelectric."], "on_the_method": {"known_error": "In our only tests with gaps over 1 eV in r²SCAN, on three oxides and TiCoSb, whose gaps reach 2.2 eV, it fell short of all 14 measured coefficients, typically by a third."}}, "run_times": {"this_property": ["r²SCAN+SOC single point with band energies, 3 runs (8 atoms, 4×4×4 k-mesh): from 13 s (bands at 39 k-points) to 37 s (bands at 185 k-points) on 16 vCPUs (AMD EPYC), summing to 65 s.", "r²SCAN+SOC single point with band energies, 3 runs (8 atoms, 4×4×4 k-mesh): from 19 s (bands at 8 k-points) to 21 s (bands at 11 k-points) on 4 vCPUs (AMD EPYC), summing to 59 s.", "Gaussian-process model of a hybrid's correction to the bands, 3 runs: 1 to 2 s each on 4 vCPUs (Intel Xeon), summing to 5 s.", "HSE06+SOC single point with band energies, 2 runs (8 atoms, 32 k-points, light settings): 2.1 min (bands at 20 k-points) and 2.5 min (bands at 28 k-points) on 16 vCPUs (AMD EPYC).", "BoltzTraP2, band interpolation and Boltzmann transport (8 atoms, 12 bands, 238 irreducible k-points): 7 s on 4 vCPUs (Intel Xeon).", "BoltzTraP2, band interpolation and search for valleys (8 atoms, 12 bands, 238 irreducible k-points): 3 s on 4 vCPUs (Intel Xeon).", "Together these used 96 vCPU-minutes."]}}